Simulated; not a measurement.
{"formula": "ZnInRhO4", "space_group": "Imma", "property": "electric field gradients and quadrupole couplings", "method": {"name": "r²SCAN", "program": "dft", "known_error": "In our tests on 74 crystals, 83 quadrupole couplings of various elements lay typically 10% from the measured ones, and within 25% four times in five, though small ones can be far off."}, "notes": ["The gradients are for atoms at rest. Vzz is the tensor's principal value of largest size. A coupling is the size of eQVzz/h, for the isotope's tabulated quadrupole moment Q (Stone, IAEA, INDC(NDS)-0833, 2021). A site's number counts its element's sites in the structure's order.", "Spin–orbit coupling is left out, which can move the gradients at and beside In. In our tests it moved some heavy elements' by next to nothing, and Bi's in Bi₂Se₃ by over half.", "The remaining notes are on the crystal's structure and ground state.", "The gap of an oxide of Zn, Cd, In or tetravalent Sn in r²SCAN is often half the real one."], "structure": {"cell": {"a": 6.138, "b": 6.215, "c": 8.686}, "sites": [["Zn", "4e", 0, 0.25, 0.6192], ["In", "4a", 0, 0, 0], ["Rh", "4c", 0.25, 0.25, 0.25], ["O", "8h", 0, 0.0243, 0.2501], ["O", "8i", 0.2402, 0.25, 0.0122]], "relaxed_in": "r²SCAN", "starting_structure": "a calculated one from the Alexandria database"}, "values": {"sites": {"Zn": {"Vzz_1e21_V_per_m2": -1.43, "asymmetry": 0.27, "isotope": "67Zn", "quadrupole_coupling_size_MHz": 4.21, "highest_NQR_line_MHz": 1.24}, "In": {"Vzz_1e21_V_per_m2": 3.78, "asymmetry": 0.67, "Vzz_axis": "at 76° to its shortest bond (to O)", "isotope": "115In", "quadrupole_coupling_size_MHz": 70.6, "highest_NQR_line_MHz": 11.3}, "Rh": {"Vzz_1e21_V_per_m2": -2.59, "asymmetry": 0.49}, "O1": {"Vzz_1e21_V_per_m2": -5.62, "asymmetry": 0.21, "isotope": "17O", "quadrupole_coupling_size_MHz": 3.48, "highest_NQR_line_MHz": 1.04}, "O2": {"Vzz_1e21_V_per_m2": 4.88, "asymmetry": 0.64, "isotope": "17O", "quadrupole_coupling_size_MHz": 3.02, "highest_NQR_line_MHz": 0.848}}}, "ground_state": {"method": "r²SCAN", "program": "dft", "energy_above_hull_meV_per_atom": 30, "magnetic_order": "none"}, "notes_on_the_results": {"notes": ["By Löwdin's projections, In's p orbital along the axis of Vzz holds 0.40 electrons, and the two across it 0.41 each on average. These counts move charge from anions to cations, so they compare only between sites with like neighbours, and to about 0.03 electron. In our tests an imbalance of under 0.2 electron followed the gradient poorly."]}, "run_times": {"this_property": ["r²SCAN single point with electric field gradients (14 atoms, 6×6×6 k-mesh): 9 s on 4 vCPUs (AMD EPYC).", "r²SCAN single point (14 atoms, 6×6×6 k-mesh): 18 s on 4 vCPUs (AMD EPYC).", "Together these used 1.8 vCPU-minutes."]}}